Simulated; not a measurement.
{"formula": "Ba2TiVS6", "space_group": "P-3m1", "property": "relaxed structure and formation energy", "method": {"name": "r²SCAN", "program": "dft", "known_error": "On compounds other than oxides and halides in our tests, it missed measured formation enthalpies by 0.06 eV per atom and volumes by 1.6% on average. Its competing phases and elements may have used any of our builds. Put on one zero, their energies agreed within 0.13 meV per atom in nine of ten, but about one magnetic run in fifty ended in another state."}, "notes": ["A learned potential took the relaxation's first steps, and DFT finished it. No distortion of lower symmetry was looked for, except any that an order of spins or orbitals brings, so the crystal may be unstable against one.", "The hull is built from a list of measured and predicted phases of these elements, in the same method. Most of those were relaxed by a learned potential and then loosely by DFT, which in a few left the potential's cell as it was.", "In our tests the cohesive energies of 22 transition metals missed by 0.4 eV per atom on average, and a compound carries its elements' errors in proportion.", "Our list of phases has no other structure of this formula, so none was compared.", "The relaxed crystal is itself among the listed phases, one from the Materials Project.", "Its gap is called direct or indirect in the zone of the magnetic cell, which is twice as large as the crystal's primitive cell and folds its bands.", "r²SCAN can choose the wrong magnetic order, or give one to a crystal that really has none."], "caution": "Some of these results are doubtful; see the notes after them.", "values": {"formation_energy_eV_per_atom": -1.785, "energy_above_hull_meV_per_atom": 28, "cohesive_energy_eV_per_atom": 4.9, "band_gap_eV": 0.25, "gap_is_direct": false, "least_direct_gap_eV": 0.27, "density_g_per_cm3": 4.15, "volume_Å3_per_atom": 22.65, "magnetic_order": "antiferromagnetic", "kind_of_order_is_decided_in_this_method": false, "net_moment_μB_per_formula_unit": 0.0, "dimensions_of_bonding": 3, "is_polar": false, "nearest_neighbours_Å": {"V–S": 2.38, "Ti–S": 2.42, "Ba–S": 3.39}, "neighbours": {"Ba": "12 S (6 at 3.39, 3 at 3.41 and 3 at 3.52 Å) [BaS₁₂ anticuboctahedron]", "Ti": "6 S at 2.42 Å and 2 V at 2.84 Å [TiS₆ octahedron]", "V": "6 S at 2.38 Å and 2 Ti at 2.84 Å [VS₆ octahedron]", "S": "1 V at 2.38 Å, 1 Ti at 2.42 Å (V–S–Ti 73°) and 4 Ba (2 at 3.39, 1 at 3.41 and 1 at 3.52 Å)"}, "lowest_mixture_of_other_formulas": [{"formula": "BaTiS3", "space_group": "Cc", "share_of_atoms": 0.5, "formation_energy_eV_per_atom": -1.951, "structure_is_from": "Alexandria"}, {"formula": "Ba3V2S7", "space_group": "P6_3", "share_of_atoms": 0.24, "formation_energy_eV_per_atom": -1.826, "structure_is_by_analogy": true}, {"formula": "Ba3V2S8", "space_group": "R-3m", "share_of_atoms": 0.173, "formation_energy_eV_per_atom": -1.705, "structure_is_from": "OQMD"}, {"formula": "V5S8", "space_group": "C2/m", "share_of_atoms": 0.087, "formation_energy_eV_per_atom": -1.2, "structure_is_from": "the Materials Project"}], "energy_above_that_mixture_meV_per_atom": 28}, "structure": {"cell": {"a": 6.783, "c": 5.685}, "sites": [["Ba", "2d", "1/3", "2/3", 0.2565], ["Ti", "1a", 0, 0, 0], ["V", "1b", 0, 0, 0.5], ["S", "6i", 0.1647, 0.8353, 0.7437]], "relaxed_in": "r²SCAN", "before_relaxation": {"source": "a calculated one from the Materials Project", "space_group": "P-3m1", "cell": {"a": 6.812, "c": 5.664}, "sites": [["Ba", "2d", "1/3", "2/3", 0.2521], ["Ti", "1a", 0, 0, 0], ["V", "1b", 0, 0, 0.5], ["S", "6i", 0.165, 0.835, 0.7428]]}}, "notes_on_the_results": {"notes": ["Through its 12 S, Ba shares faces with 8 Ba, 3 Ti and 3 V, and corners with 6 Ba, 3 Ti and 3 V. Through its 6 S, Ti shares faces with 6 Ba and 2 V, and corners with 6 Ba. Through its 6 S, V shares faces with 6 Ba and 2 Ti, and corners with 6 Ba.", "The formation energy is relative to bcc Ba, ω-Ti (lower in r²SCAN than its usual form), bcc V and orthorhombic S₈.", "The magnetic order is undecided, since the states that were compared may fill their orbitals differently.", "Calculated moments can open a gap as narrow as this crystal's in one that is really a metal, as r²SCAN's do in TaSe₂, though a real gap may also be wider."]}, "run_times": {"relaxation_and_ground_state": ["r²SCAN single point, 10 runs (10 atoms): from 8 s (243 k-points, light settings) to 23 s (5×5×5 k-mesh, spin-polarised, light settings) on 4 vCPUs (AMD EPYC), summing to 2.5 min.", "r²SCAN single point, 5 runs (spin-polarised): from 13 s (20 atoms, 144 k-points, light settings) to 45 s (20 atoms, 126 k-points, light settings) on 16 vCPUs, summing to 1.9 min.", "r²SCAN relaxation (10 atoms, 180 k-points, spin-polarised, 6 steps): 18 s on 16 vCPUs (AMD EPYC).", "r²SCAN single point with band energies, 2 runs (20 atoms, 96 k-points, spin-polarised): 35 s (bands at 78 k-points) and 52 s (bands at 14 k-points) on 16 vCPUs.", "Together these used 68 vCPU-minutes."]}}